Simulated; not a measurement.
{"fragment": "Cu(cyclo[CCH2CH2CHCHCH2CH2CH])", "formula": "CuC8H11", "face": "θ-CuAl₂(001)", "about": "Part of a network of reactions for the thermal atomic layer deposition of CuAl2 on itself. The slab was cut from the crystal at rev-vdW-DF2's lattice (a = 6.044, c = 4.870 Å), and is 7.1 Å thick, with its lowest 55% of atoms held and Al outermost. In rev-vdW-DF2 it had the lowest surface energy of 29 endings of 9 low-index faces that aren't polar, each in its smallest cell, at chemical potentials midway between those of the film's equilibria with its two neighbouring solids. In rev-vdW-DF2's tests of this slab with Cl, CO and an adatom, a finer k-mesh than the energies' moved an energy of adsorption by up to 0.07 eV (5.8%), a wider cell (where the site was the same) by 0.02 eV (1.8%), and more held layers by 0.10 eV (8.0%), where the percentages are of those energies' mean size. The film is taken to be this form of the crystal, though it may grow in another, or be amorphous.", "method": "Plane-wave PAW DFT. rev-vdW-DF2 made the structures and vibrations, from starts that learned potentials proposed, and r²SCAN+rVV10, optB88-vdW and RPBE are single points on those structures. optB88-vdW is close kin to rev-vdW-DF2, so their agreement shows little, and RPBE has no dispersion, so it binds large fragments too weakly. A star marks what is adsorbed. Each fragment is alone in its cell on a clean face, where a film that grows is crowded and rough. Energies are electronic, with no zero-point energy unless they say so. The slab is Al64Cu24, with its lowest 48 atoms held, in a cell of 1.46 nm² by 25 Å, with a dipole correction. Its k-mesh is 3×3 for structures and 3×3 for energies, which are extrapolated from a Gaussian smearing of 0.2 eV. Each energy had a search for lower electronic states. rev-vdW-DF2's also tested for a magnet, and the other methods have spin only where it found one. Free molecules and solids were relaxed in rev-vdW-DF2 too, in cells and meshes of their own, and each method has one cutoff for them and the slab. Atoms count as bonded within 1.22 times the sum of their covalent radii plus 0.1 Å, and hollows of different stacking aren't told apart. Wavenumbers are with the slab held still, so by the reduced mass the stretch of a bond to one of its atoms is too low, by up to about half where that atom is much the lighter.", "search": "The learned potential PET-MAD relaxed 112 starts, which were made by docking it at random sites. It then tried 96 changes to the lowest. Another learned potential relaxed 144 more starts. DFT relaxed 5 of the proposed structures.", "known_errors": ["Against 9 binding energies of H, O and small molecules on Ru, Rh and Ir, derived from measurements, the mean absolute error was 0.33 eV (29% of the mean size) in rev-vdW-DF2, 0.49 (43%) in r²SCAN+rVV10, 0.33 (29%) in optB88-vdW and 0.29 (25%) in RPBE. In rev-vdW-DF2, all of them were too strong. RPBE's error is mostly that of NH₃ and two alkanes, which it binds too weakly or not at all. In rev-vdW-DF2, 7 differences between them of over 0.2 eV (0.61 on average) were 25% off, and 100% had the right sign. So rev-vdW-DF2 missed our pass mark (0.2 eV and 25%, with differences under 50% off and 85% right in sign). Trends between faces are barely tested. No measured case had a halogen, a precursor or a large ligand, or was on Mo or a compound.", "In all 26 whole reactions that were checked against tabulated enthalpies (of metal halides, carbonyls and RuO₄), all four methods put the way from the gaseous precursor to the film too far uphill, by a mean 1.6 to 1.9 eV a molecule (47% to 57% of the mean size). Their spread doesn't show this error, and how it's shared among the steps is unknown.", "A random 75 early fragments were searched again, about three times as hard and from another seed. In rev-vdW-DF2 that found a state over 0.1 eV lower (3% of a mean formation energy) in 6 of them, by at most 0.8 eV. The larger ones among them had had about 50 to 65 starts on PET-MAD, where later ones have 112."], "formation_energy_eV": {"reaction": "Cu(solid) + 8 CH4(g) → Cu(cyclo[CCH2CH2CHCHCH2CH2CH])* + 10.5 H2(g)", "rev-vdW-DF2": 7.57, "r²SCAN+rVV10": 8.56, "optB88-vdW": 7.45, "RPBE": 9.84, "range": "2.39 eV, 29% of their mean size (1.11 eV without RPBE)", "signs": "agree"}, "in_rev-vdW-DF2": {"bonded": "Cu to 4 Al and 1 Cu; C to 2 Al; C to 1 Al", "bonds_to_the_slab_Å": {"Cu1–Cu(s)": [2.35], "Cu1–Al(s)": [2.53, 2.58, 2.6, 2.66], "C2–Al(s)": [2.04, 2.08], "C3–Al(s)": [2.02]}, "own_bonds_Å": {"C2–C3": 1.54, "C3–C5": 1.54, "C5–C8": 1.53, "Cu1–C11": 2.13, "C8–C11": 1.51, "Cu1–C13": 2.12, "C11–C13": 1.39, "C13–C15": 1.51, "C2–C18": 1.53, "C15–C18": 1.57}, "bader_charge_e": -2.41, "bader_charges_e": {"Cu1": -0.47, "C2": -1.19, "C3": -0.59, "C5": 0.06, "C8": 0.04, "C11": -0.12, "C13": -0.11, "C15": 0.05, "C18": 0.04}, "work_function_eV": {"clean": 4.06, "with_it": 3.7}, "d_band_centre_of_the_bonded_atoms_when_clean_eV": -3.8, "largest_move_of_a_slab_atom_Å": 0.76, "poses_and_their_eV_above_it_on_the_structures_mesh": [["Cu to 4 Al and 1 Cu; C to 2 Al; C to 1 Al", 0.0], ["Cu to 3 Al; C to 2 Al; C to 1 Al", 0.02], ["Cu to 4 Al and 1 Cu; C to 1 Al", 0.09], ["Cu to 3 Al; C to 1 Al", 0.11]], "structure_Å": "Cu1 0.00 0.00 1.28; C2 3.23 -0.92 1.63; C3 3.88 0.39 2.11; H4 4.92 0.17 2.43; C5 3.27 1.12 3.32; H6 3.28 0.45 4.20; H7 3.96 1.94 3.58; C8 1.88 1.76 3.20; H9 1.89 2.50 2.39; H10 1.72 2.37 4.12; C11 0.63 0.90 3.10; H12 -0.28 1.50 3.20; C13 0.48 -0.47 3.30; H14 -0.54 -0.79 3.54; C15 1.55 -1.47 3.67; H16 1.99 -1.11 4.62; H17 1.03 -2.41 3.94; C18 2.72 -1.88 2.71; H19 3.57 -2.16 3.38; H20 2.41 -2.82 2.22; Cu(s) -0.12 -0.03 -1.07; Al(s) 0.73 2.12 0.00; Al(s) 1.97 -0.97 0.03; Al(s) -2.19 0.95 0.11; Al(s) -1.15 -2.05 0.16; Al(s) 4.59 -1.86 0.36; Al(s) 4.22 1.38 0.39"}, "notes_on_the_results": {"doubts": ["It moves an atom of the slab by 0.76 Å, so it doesn't simply lie on the face as that was cut."]}, "run_times": ["a search for a fragment's poses with the learned potential PET-MAD (108 atoms): 1,089 s on 16 vCPUs (Intel Xeon).", "relaxations with a learned potential, and not DFT (108 atoms): 32 s on one shared H100.", "rev-vdW-DF2 relaxation of a slab, 5 runs (108 atoms): 172 to 335 s each on 32 vCPUs (AMD EPYC, Intel Xeon).", "rev-vdW-DF2 relaxation of a slab (88 atoms): 45 s on 16 vCPUs (AMD EPYC).", "rev-vdW-DF2 single point on a slab, with a search for lower electronic states, 3 runs (88 to 108 atoms): 29 to 368 s each on 16 vCPUs (AMD EPYC, Intel Xeon).", "r²SCAN+rVV10 single point on a slab, with a search for lower electronic states, 2 runs (88 to 108 atoms): 112 to 148 s each on 16 vCPUs (AMD EPYC).", "optB88-vdW single point on a slab, with a search for lower electronic states, 2 runs (88 to 108 atoms): 32 to 47 s each on 16 vCPUs (AMD EPYC).", "RPBE single point on a slab, with a search for lower electronic states, 2 runs (88 to 108 atoms): 34 to 52 s each on 16 vCPUs (AMD EPYC).", "rev-vdW-DF2 force constants of an adsorbate by finite differences in the DFT code, 4 runs (108 atoms): 684 to 2,151 s each on 16 vCPUs (AMD EPYC, Intel Xeon)."]}